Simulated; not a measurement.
{"formula": "Rb4Ge(P2S6)2", "space_group": "C2/c", "property": "relaxed structure and ground state", "method": {"name": "r²SCAN+rVV10", "program": "dft", "in_general": "The crystal is relaxed with density functional theory in a plane-wave PAW code, using r²SCAN+rVV10, with spin. That is r²SCAN, a meta-GGA functional, with the nonlocal rVV10 term for dispersion forces. DFT starts from a learned potential's guess (PET-MAD or PET-OMat) where that lies near the starting structure, and from the starting structure too where the guess goes far. A few collinear magnetic orders are tried wherever a moment survives, and the relaxation keeps the starting symmetry unless such an order lowers it. All this is at 0 K, for perfectly ordered crystals, without zero-point energy, spin–orbit coupling or a Hubbard U."}, "values": {"volume_Å3_per_atom": 26.82, "density_g_per_cm3": 2.72, "formation_energy_eV_per_atom": -0.811, "cohesive_energy_eV_per_atom": 3.6, "band_gap_eV": 2.44, "least_direct_gap_eV": 2.46, "magnetic_order": "none"}, "structure": {"cell": {"a": 12.175, "b": 7.989, "c": 23.532, "beta": 100.16}, "sites": [["Rb", "8f", 0.0913, 0.0756, 0.1874], ["Rb", "8f", 0.1873, 0.4783, 0.5479], ["Ge", "4e", 0, 0.5268, 0.25], ["P", "8f", 0.0913, 0.2959, 0.8726], ["P", "8f", 0.1483, 0.4357, 0.3843], ["S", "8f", 0.0442, 0.2997, 0.4204], ["S", "8f", 0.0693, 0.3414, 0.6809], ["S", "8f", 0.0705, 0.2141, 0.9484], ["S", "8f", 0.1425, 0.3686, 0.2936], ["S", "8f", 0.1843, 0.1656, 0.8267], ["S", "8f", 0.1938, 0.0624, 0.5779]], "relaxed_in": "r²SCAN+rVV10", "starting_structure": "a measured one from the Crystallography Open Database", "before_relaxation": {"space_group": "C2/c", "cell": {"a": 12.322, "b": 8.046, "c": 23.574, "beta": 100.62}, "sites": [["Rb", "8f", 0.0935, 0.0725, 0.1861], ["Rb", "8f", 0.1882, 0.4802, 0.5482], ["Ge", "4e", 0, 0.5259, 0.25], ["P", "8f", 0.0905, 0.2996, 0.8719], ["P", "8f", 0.146, 0.4361, 0.3837], ["S", "8f", 0.0431, 0.303, 0.4194], ["S", "8f", 0.0674, 0.343, 0.6817], ["S", "8f", 0.0683, 0.2154, 0.9465], ["S", "8f", 0.1393, 0.3682, 0.2941], ["S", "8f", 0.1826, 0.1726, 0.8266], ["S", "8f", 0.1983, 0.0642, 0.5784]]}}, "measured": ["Measured at an unlisted temperature: a = 12.322 Å, b = 8.046 Å, c = 23.574 Å and β = 100.62° (Morris et al., Journal of the American Chemical Society, 2012; COD 4119039). The relaxed volume is 1.9% smaller. In the measured cell, the relaxed fractional coordinates put every atom within 0.06 Å of its measured place."], "notes_on_the_results": {"notes": ["Relaxed Rb₄Ge(P₂S₆)₂: space group C2/c, 42 atoms in the primitive cell, 26.82 Å³ per atom, 2.72 g/cm³", "Neighbours: Rb1 has 9 S at 3.25 to 3.83 Å [1 more S at 4.15 Å]. Rb2 has 10 S at 3.40 to 3.91 Å. Ge has 4 S (2 at 2.23 and 2 at 2.24 Å) [GeS₄ tetrahedron, angles 104 to 124°]. P1 and P2 have 3 S at 1.96 to 2.19 Å and 1 P at 2.26 Å. S1 and S5 have 1 P at 1.97 to 1.99 Å and 4 Rb at 3.30 to 3.91 Å. S2 has 1 P at 2.16 Å, 1 Ge at 2.23 Å (P–S–Ge 95°) and 2 Rb at 3.34 and 3.83 Å. S3 and S6 have 1 P at 1.96 to 1.97 Å and 3 Rb at 3.25 to 3.80 Å. S4 has 1 P at 2.19 Å, 1 Ge at 2.24 Å (P–S–Ge 101°) and 3 Rb (1 at 3.40, 1 at 3.60 and 1 at 3.77 Å). The shortest Rb–P distance is 3.81 Å and Rb–Rb 3.99 Å.", "Formation energy: −0.811 eV per atom, from bcc Rb (space group Im-3m), Ge (space group Fd-3m), black P (space group Cmce; measured enthalpies usually start from red P or else from white P, which lies higher) and orthorhombic S₈ (space group Fddd).", "Magnetism: no moments survive from a start with parallel spins.", "Band gap (r²SCAN+rVV10): 2.44 eV, indirect, from a point near k = (0.48, 0, −0.48) to a point near k = (0, 0.08, 0). At their nearest, the two edges' k-points lie 0.27 Å⁻¹ apart. The least direct gap is 2.46 eV, at Γ. Here k is in the reciprocal axes of the conventional cell."]}, "run_times": {"this_calculation": ["The learned potential PET-MAD, first guess at the structure, which DFT may not use (42 atoms): 11 s on 4 vCPUs (Intel Xeon).", "r²SCAN+rVV10 single point, 2 runs (42 atoms): 11 s (9 k-points, spin-polarised) and 76 s (36 k-points) on 16 vCPUs.", "r²SCAN+rVV10 relaxation (42 atoms, 9 k-points, 8 steps): 36 s on 16 vCPUs (Intel Xeon).", "r²SCAN+rVV10 single point with band energies, 2 runs (42 atoms, 12 k-points): 28 s (bands at 15 k-points) and 64 s (bands at 37 k-points) on 16 vCPUs.", "Together these used 58 vCPU-minutes."]}}